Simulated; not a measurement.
{"formula": "Ag5Zn6Al", "space_group": "Immm", "property": "relaxed structure and formation energy", "method": {"name": "r²SCAN", "program": "dft", "known_error": "On alloys and other crystals with few anions or none in our tests, it missed measured formation enthalpies by 0.05 eV per atom and volumes by 1.5% on average. Its competing phases and elements may have used any of our builds. Put on one zero, their energies agreed within 0.13 meV per atom in nine of ten, but about one magnetic run in fifty ended in another state."}, "notes": ["The hull is built from a list of measured and predicted phases of these elements, in the same method. Most of those were relaxed by a learned potential and then loosely by DFT, which in a few left the potential's cell as it was.", "In our tests the cohesive energies of 22 transition metals missed by 0.4 eV per atom on average, and a compound carries its elements' errors in proportion.", "The states at the Fermi level are averaged over about 0.1 eV.", "A label such as Ag1 counts that element's sites, in the structure's order.", "The formation energy is relative to fcc Ag, hcp Zn and fcc Al.", "Our list of phases has no other structure of this formula, so none was compared."], "values": {"formation_energy_eV_per_atom": -0.013, "energy_above_hull_meV_per_atom": 38, "cohesive_energy_eV_per_atom": 2.24, "band_gap_eV": 0.0, "states_at_fermi_level_per_eV_per_atom": 0.26, "unenhanced_sommerfeld_coefficient_mJ_per_K2_per_mol_of_atoms": 0.6, "density_g_per_cm3": 8.59, "volume_Å3_per_atom": 15.45, "magnetic_order": "none", "dimensions_of_bonding": 3, "is_polar": false, "nearest_neighbours_Å": {"Ag–Zn": 2.73, "Zn–Al": 2.75}, "neighbours": {"Ag1": "8 Zn at 2.76 Å and 4 Ag at 2.87 Å [cuboctahedron]", "Ag2": "8 Zn (2 at 2.73, 4 at 2.76 and 2 at 2.80 Å), 2 Al at 2.85 Å and 2 Ag at 2.91 Å [cuboctahedron]", "Ag3": "8 Zn (6 at 2.76 and 2 at 2.77 Å) and 4 Ag (2 at 2.87 and 2 at 2.91 Å) [cuboctahedron]", "Zn1": "6 Ag (2 at 2.73 and 4 at 2.76 Å), 2 Al at 2.76 Å and 4 Zn at 2.87 Å [cuboctahedron]", "Zn2": "1 Al at 2.75 Å, 7 Ag (5 at 2.76, 1 at 2.77 and 1 at 2.80 Å) and 4 Zn (2 at 2.87 and 2 at 2.89 Å) [cuboctahedron]", "Al": "8 Zn (4 at 2.75 and 4 at 2.76 Å) and 4 Ag at 2.85 Å [cuboctahedron]"}, "lowest_mixture_of_other_formulas": [{"formula": "AgZn2", "space_group": "Fd-3m", "share_of_atoms": 0.75, "formation_energy_eV_per_atom": -0.048, "structure_is_by_analogy": true}, {"formula": "Ag3Al", "space_group": "R3", "share_of_atoms": 0.167, "formation_energy_eV_per_atom": -0.064, "structure_is_from": "the Materials Project"}, {"formula": "AgAl", "space_group": "Pmmn", "share_of_atoms": 0.083, "formation_energy_eV_per_atom": -0.043, "structure_is_from": "Alexandria"}], "energy_above_that_mixture_meV_per_atom": 38}, "structure": {"cell": {"a": 4.061, "b": 7.471, "c": 12.219}, "sites": [["Ag", "2a", 0, 0, 0], ["Ag", "4i", 0, 0, 0.3361], ["Ag", "4j", 0.5, 0, 0.166], ["Zn", "4h", 0, 0.2493, 0.5], ["Zn", "8l", 0, 0.2503, 0.1659], ["Al", "2d", 0.5, 0, 0.5]], "relaxed_in": "r²SCAN", "before_relaxation": {"source": "a calculated one from the Alexandria database", "space_group": "C2/m", "cell": {"a": 8.542, "b": 12.302, "c": 4.147, "beta": 117.26}, "sites": [["Ag", "2a", 0, 0, 0], ["Ag", "4g", 0, 0.336, 0], ["Ag", "4h", 0, 0.1663, 0.5], ["Zn", "4i", 0.2495, 0, 0.747], ["Zn", "8j", 0.2497, 0.3342, 0.7495], ["Al", "2d", 0, 0.5, 0.5]]}}, "notes_on_the_results": {"notes": ["DFT reaches this structure both by itself and after a learned potential has taken the relaxation's first steps. No distortion of lower symmetry was looked for, except any that an order of spins or orbitals brings, so the crystal may be unstable against one.", "The crystal's relaxation began in space group C2/m with 12 atoms in the primitive cell, and ended within 0.03 Å of the higher symmetry of space group Immm.", "No lower state came from starting with parallel spins."]}, "run_times": {"relaxation_and_ground_state": ["The learned potential PET-MAD, first guess at the structure, which DFT may not use (12 atoms): 18 s on 4 vCPUs (Intel Xeon).", "r²SCAN single point, 3 runs (12 atoms): from 9 s (192 k-points, light settings) to 18 s (54 k-points, spin-polarised) on 4 vCPUs, summing to 44 s.", "r²SCAN single point, 2 runs (12 atoms, 192 k-points, spin-polarised, light settings): 15 to 27 s each on 16 vCPUs (Intel Xeon).", "r²SCAN relaxation, 4 runs (12 atoms): from 8 s (72 k-points, 5 steps) to 39 s (480 k-points, 6 steps) on 16 vCPUs, summing to 74 s.", "r²SCAN single point with band energies (12 atoms, 288 k-points, bands at 192 k-points): 16 s on 16 vCPUs (Intel Xeon).", "Together these used 39 vCPU-minutes."]}}